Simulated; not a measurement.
{"material": "GaAs/Zn₀.₆₈₇₅Mg₀.₃₁₂₅S₀.₃₁₂₅Se₀.₆₈₇₅ on GaAs(110)", "family": "junctions between semiconductors of different families", "design": {"substrate": "GaAs", "face": "110", "first": "GaAs", "second": "Zn0.6875Mg0.3125S0.3125Se0.6875"}, "junction": "GaAs/Zn₀.₆₈₇₅Mg₀.₃₁₂₅S₀.₃₁₂₅Se₀.₆₈₇₅ on GaAs(110)", "substrate": "GaAs", "face": "110", "method": "VASP. Each layer is strained to the substrate's lattice and relaxed in r²SCAN+rVV10. Its band edges are HSE06's, plus the shift that spin–orbit coupling gives the valence edge in r²SCAN. A superlattice of the two, relaxed in r²SCAN, lines them up. An alloy's conduction edge is the centre of its lowest unfolded valley. Its valence edge comes from the centre of its cell's three top levels, split again by the standard three-band formula, with its parents' calculated splitting under this strain and the cell's own strength of spin–orbit coupling.", "check_against_measurements": {"summary": "Against 14 measured junctions between families, the barrier for holes missed by 0.38 eV on average and by up to 0.75. Ten have germanium or its tin alloy as one side, six of them from one laboratory, and all ten steps came out too large in size. Only two join a III–V to a II–VI, and both came out about 0.2 eV too small. The other two, with silicon and copper chloride, came out 0.6 eV too small, and silicon-rich layers were left out of these rules after that was seen. Ten were measured on (001), where the offset depends on the interface's make-up, and all were calculated on (110). Barriers for electrons missed by 0.34 on average, their changes were no better than predicting none, and the gaps weren't scored.", "properties": {"barrier for holes": {"bar": "missed, with values 0.38 eV off on average against a bar of 0.34, though its error in a change is 0.17 where predicting no change has 0.49", "least_change_taken_as_resolved": "0.65 eV"}}, "failed": {"barrier for electrons": "an error in a change of 0.34 eV, against a bar of 0.17 and 0.33 for predicting no change"}}, "limits": "The atoms are at rest and the interfaces abrupt. Each layer is taken as coherent and uniform, whether or not it could be grown so. This method's gaps are mostly too small, by up to about 0.3 eV in cubic III–V compounds, 0.5 in cubic II–VI ones and 0.9 in ZnO, so it can close a narrow gap that is really open. Real interfaces between families mix and dope each other, which is left out. Against the centre of the top levels in cells of 256 atoms, in r²SCAN without spin–orbit coupling, an alloy's valence edge was mostly within 0.04 eV, but up to 0.12 too low in alloys of very unlike anions, whose highest, partly localised level lay up to 0.18 above it. The small cell also mixes the valleys, so the conduction edge can lie 0.3 eV above the cell's lowest level, and is then uncertain by about 0.1.", "definition": "A barrier is the step in energy that a carrier meets in passing from the first layer into the second, as the mean of the superlattice's two interfaces. For electrons it is the second layer's conduction edge less the first's, and for holes the first layer's valence edge less the second's.", "barriers_eV": {"HSE06": {"electrons": 0.126, "holes": 1.371}, "HSE06 with spin–orbit coupling": {"electrons": 0.126, "holes": 1.377}}, "alignment_as_calculated": "of type I, with both carriers in the first layer, though its smaller barrier is near enough to zero for the method's error to change the type", "first_layer": {"material": "GaAs", "cell": "four atoms", "unstrained_a_by_Vegards_law_A": 5.651, "mean_strain_in_plane_percent": 0.0, "strain_along_growth_axis_percent": -0.0, "mean_tensile_stress_in_plane_GPa": -0.0, "mean_bond_lengths_A": {"Ga–As": 2.447}, "band_gap_eV": {"HSE06": 1.412, "HSE06 with spin–orbit coupling": 1.304}, "HSE06_valleys_above_conduction_edge_eV": {"Γ": [-0.0], "L": [0.35, 0.35, 0.35, 0.35], "Δ": [0.62, 0.62, 0.62], "X": [0.65, 0.65, 0.65]}, "r2SCAN_splitting_of_top_two_valence_bands_eV": 0.0, "structure_before_relaxing": {"cell_A": [[3.996, 0.0, 0.0], [0.0, 5.651, 0.0], [0.0, 0.0, 3.996]], "symbols": ["Ga", "As", "Ga", "As"], "positions_A": [[0.0, 0.0, 0.999], [0.0, 1.413, 2.997], [1.998, 2.826, 2.997], [1.998, 4.238, 0.999]]}, "structure_after_relaxing": {"cell_A": [[3.996, 0.0, 0.0], [0.0, 5.651, 0.0], [0.0, 0.0, 3.996]], "symbols": ["Ga", "As", "Ga", "As"], "positions_A": [[0.0, 0.0, 0.999], [0.0, 1.413, 2.997], [1.998, 2.826, 2.997], [1.998, 4.238, 0.999]]}}, "second_layer": {"material": "Zn0.6875Mg0.3125S0.3125Se0.6875", "cell": "one special quasirandom structure of 32 atoms", "unstrained_a_by_Vegards_law_A": 5.65, "mean_strain_in_plane_percent": 0.02, "strain_along_growth_axis_percent": -0.06, "mean_tensile_stress_in_plane_GPa": 0.0, "mean_bond_lengths_A": {"Mg–S": 2.451, "Mg–Se": 2.533, "Zn–S": 2.357, "Zn–Se": 2.45}, "band_gap_eV": {"HSE06": 2.91, "HSE06 with spin–orbit coupling": 2.807}, "HSE06_valleys_above_conduction_edge_eV": {"Γ": [0.0], "X": [1.12, 1.13, 1.1], "Δ": [1.27, 1.27, 1.25], "L": [1.36, 1.35, 1.32, 1.33]}, "splitting_of_top_two_valence_bands_from_its_parents_under_this_strain_eV": 0.001, "small_cells_own_highest_level_above_the_valence_edge_eV": 0.019, "structure_before_relaxing": {"cell_A": [[7.992, 0.0, 0.0], [0.0, 11.302, 0.0], [0.0, 0.0, 7.989]], "symbols": ["Zn", "Se", "Mg", "Se", "Mg", "Se", "Mg", "Se", "Zn", "Se", "Zn", "S", "Zn", "Se", "Zn", "S", "Mg", "Se", "Zn", "Se", "Zn", "S", "Zn", "Se", "Zn", "S", "Zn", "S", "Mg", "Se", "Zn", "Se"], "positions_A": [[0.0, 0.0, 0.999], [0.0, 1.413, 2.996], [1.998, 2.826, 2.996], [1.998, 4.238, 0.999], [0.0, 0.0, 4.993], [0.0, 1.413, 6.991], [1.998, 2.826, 6.991], [1.998, 4.238, 4.993], [0.0, 5.651, 0.999], [0.0, 7.064, 2.996], [1.998, 8.476, 2.996], [1.998, 9.889, 0.999], [0.0, 5.651, 4.993], [0.0, 7.064, 6.991], [1.998, 8.476, 6.991], [1.998, 9.889, 4.993], [3.996, 0.0, 0.999], [3.996, 1.413, 2.996], [5.994, 2.826, 2.996], [5.994, 4.238, 0.999], [3.996, 0.0, 4.993], [3.996, 1.413, 6.991], [5.994, 2.826, 6.991], [5.994, 4.238, 4.993], [3.996, 5.651, 0.999], [3.996, 7.064, 2.996], [5.994, 8.476, 2.996], [5.994, 9.889, 0.999], [3.996, 5.651, 4.993], [3.996, 7.064, 6.991], [5.994, 8.476, 6.991], [5.994, 9.889, 4.993]]}, "structure_after_relaxing": {"cell_A": [[7.992, 0.0, 0.0], [0.0, 11.302, 0.0], [0.0, 0.0, 7.985]], "symbols": ["Zn", "Se", "Mg", "Se", "Mg", "Se", "Mg", "Se", "Zn", "Se", "Zn", "S", "Zn", "Se", "Zn", "S", "Mg", "Se", "Zn", "Se", "Zn", "S", "Zn", "Se", "Zn", "S", "Zn", "S", "Mg", "Se", "Zn", "Se"], "positions_A": [[-0.026, -0.164, 1.005], [-0.037, 1.325, 2.938], [1.991, 2.828, 2.977], [2.021, 4.376, 1.0], [0.057, -0.129, 5.009], [-0.046, 1.349, 7.067], [2.055, 2.797, 7.013], [1.97, 4.321, 4.999], [-0.026, 5.699, 0.999], [-0.006, 7.128, 2.996], [2.043, 8.533, 2.979], [1.942, 9.848, 1.001], [-0.026, 5.698, 4.993], [0.003, 7.117, 6.989], [1.994, 8.555, 7.008], [2.088, 9.818, 4.995], [3.998, -0.089, 0.916], [4.038, 1.344, 3.027], [6.011, 2.794, 2.989], [5.966, 4.251, 1.0], [3.964, -0.045, 5.044], [4.036, 1.361, 6.933], [5.935, 2.762, 6.995], [6.029, 4.2, 4.996], [4.019, 5.766, 1.06], [3.988, 7.192, 2.911], [5.938, 8.486, 2.917], [6.029, 9.832, 1.0], [4.027, 5.788, 4.909], [3.998, 7.16, 7.055], [6.007, 8.519, 7.06], [5.922, 9.807, 4.987]]}}, "superlattice_before_relaxing": {"cell_A": [[7.992, 0.0, 0.0], [0.0, 11.302, 0.0], [0.0, 0.0, 31.954]], "symbols": ["Ga", "As", "Ga", "As", "Ga", "As", "Ga", "As", "Ga", "As", "Ga", "As", "Ga", "As", "Ga", "As", "Ga", "As", "Ga", "As", "Ga", "As", "Ga", "As", "Ga", "As", "Ga", "As", "Ga", "As", "Ga", "As", "Ga", "As", "Ga", "As", "Ga", "As", "Ga", "As", "Ga", "As", "Ga", "As", "Ga", "As", "Ga", "As", "Ga", "As", "Ga", "As", "Ga", "As", "Ga", "As", "Ga", "As", "Ga", "As", "Ga", "As", "Ga", "As", "Zn", "Se", "Mg", "Se", "Mg", "Se", "Mg", "Se", "Zn", "Se", "Zn", "S", "Zn", "Se", "Zn", "S", "Mg", "Se", "Zn", "Se", "Zn", "S", "Zn", "Se", "Zn", "S", "Zn", "S", "Mg", "Se", "Zn", "Se", "Zn", "Se", "Mg", "Se", "Mg", "Se", "Mg", "Se", "Zn", "Se", "Zn", "S", "Zn", "Se", "Zn", "S", "Mg", "Se", "Zn", "Se", "Zn", "S", "Zn", "Se", "Zn", "S", "Zn", "S", "Mg", "Se", "Zn", "Se"], "positions_A": [[0.0, 0.0, 0.999], [0.0, 1.413, 2.997], [1.998, 2.826, 2.997], [1.998, 4.238, 0.999], [0.0, 0.0, 4.995], [0.0, 1.413, 6.993], [1.998, 2.826, 6.993], [1.998, 4.238, 4.995], [0.0, 0.0, 8.991], [0.0, 1.413, 10.989], [1.998, 2.826, 10.989], [1.998, 4.238, 8.991], [0.0, 0.0, 12.987], [0.0, 1.413, 14.984], [1.998, 2.826, 14.984], [1.998, 4.238, 12.987], [0.0, 5.651, 0.999], [0.0, 7.064, 2.997], [1.998, 8.476, 2.997], [1.998, 9.889, 0.999], [0.0, 5.651, 4.995], [0.0, 7.064, 6.993], [1.998, 8.476, 6.993], [1.998, 9.889, 4.995], [0.0, 5.651, 8.991], [0.0, 7.064, 10.989], [1.998, 8.476, 10.989], [1.998, 9.889, 8.991], [0.0, 5.651, 12.987], [0.0, 7.064, 14.984], [1.998, 8.476, 14.984], [1.998, 9.889, 12.987], [3.996, 0.0, 0.999], [3.996, 1.413, 2.997], [5.994, 2.826, 2.997], [5.994, 4.238, 0.999], [3.996, 0.0, 4.995], [3.996, 1.413, 6.993], [5.994, 2.826, 6.993], [5.994, 4.238, 4.995], [3.996, 0.0, 8.991], [3.996, 1.413, 10.989], [5.994, 2.826, 10.989], [5.994, 4.238, 8.991], [3.996, 0.0, 12.987], [3.996, 1.413, 14.984], [5.994, 2.826, 14.984], [5.994, 4.238, 12.987], [3.996, 5.651, 0.999], [3.996, 7.064, 2.997], [5.994, 8.476, 2.997], [5.994, 9.889, 0.999], [3.996, 5.651, 4.995], [3.996, 7.064, 6.993], [5.994, 8.476, 6.993], [5.994, 9.889, 4.995], [3.996, 5.651, 8.991], [3.996, 7.064, 10.989], [5.994, 8.476, 10.989], [5.994, 9.889, 8.991], [3.996, 5.651, 12.987], [3.996, 7.064, 14.984], [5.994, 8.476, 14.984], [5.994, 9.889, 12.987], [7.966, 11.138, 16.989], [7.954, 1.325, 18.921], [1.991, 2.828, 18.96], [2.021, 4.376, 16.983], [0.057, 11.173, 20.993], [7.946, 1.349, 23.051], [2.055, 2.797, 22.996], [1.97, 4.321, 20.983], [7.966, 5.699, 16.982], [7.986, 7.128, 18.979], [2.043, 8.533, 18.962], [1.942, 9.848, 16.984], [7.965, 5.698, 20.976], [0.003, 7.117, 22.972], [1.994, 8.555, 22.991], [2.088, 9.818, 20.979], [3.998, 11.213, 16.9], [4.038, 1.344, 19.01], [6.011, 2.794, 18.973], [5.966, 4.251, 16.984], [3.964, 11.257, 21.028], [4.036, 1.361, 22.916], [5.935, 2.762, 22.978], [6.029, 4.2, 20.979], [4.019, 5.766, 17.043], [3.988, 7.192, 18.894], [5.938, 8.486, 18.9], [6.029, 9.832, 16.984], [4.027, 5.788, 20.892], [3.998, 7.16, 23.038], [6.007, 8.519, 23.043], [5.922, 9.807, 20.971], [7.966, 11.138, 24.974], [7.954, 1.325, 26.907], [1.991, 2.828, 26.945], [2.021, 4.376, 24.968], [0.057, 11.173, 28.978], [7.946, 1.349, 31.036], [2.055, 2.797, 30.981], [1.97, 4.321, 28.968], [7.966, 5.699, 24.967], [7.986, 7.128, 26.965], [2.043, 8.533, 26.948], [1.942, 9.848, 24.97], [7.965, 5.698, 28.962], [0.003, 7.117, 30.958], [1.994, 8.555, 30.977], [2.088, 9.818, 28.964], [3.998, 11.213, 24.885], [4.038, 1.344, 26.995], [6.011, 2.794, 26.958], [5.966, 4.251, 24.969], [3.964, 11.257, 29.013], [4.036, 1.361, 30.901], [5.935, 2.762, 30.964], [6.029, 4.2, 28.965], [4.019, 5.766, 25.029], [3.988, 7.192, 26.88], [5.938, 8.486, 26.885], [6.029, 9.832, 24.969], [4.027, 5.788, 28.877], [3.998, 7.16, 31.023], [6.007, 8.519, 31.028], [5.922, 9.807, 28.956]]}, "superlattice_after_relaxing": {"cell_A": [[7.992, 0.0, 0.0], [0.0, 11.302, 0.0], [0.0, 0.0, 31.954]], "symbols": ["Ga", "As", "Ga", "As", "Ga", "As", "Ga", "As", "Ga", "As", "Ga", "As", "Ga", "As", "Ga", "As", "Ga", "As", "Ga", "As", "Ga", "As", "Ga", "As", "Ga", "As", "Ga", "As", "Ga", "As", "Ga", "As", "Ga", "As", "Ga", "As", "Ga", "As", "Ga", "As", "Ga", "As", "Ga", "As", "Ga", "As", "Ga", "As", "Ga", "As", "Ga", "As", "Ga", "As", "Ga", "As", "Ga", "As", "Ga", "As", "Ga", "As", "Ga", "As", "Zn", "Se", "Mg", "Se", "Mg", "Se", "Mg", "Se", "Zn", "Se", "Zn", "S", "Zn", "Se", "Zn", "S", "Mg", "Se", "Zn", "Se", "Zn", "S", "Zn", "Se", "Zn", "S", "Zn", "S", "Mg", "Se", "Zn", "Se", "Zn", "Se", "Mg", "Se", "Mg", "Se", "Mg", "Se", "Zn", "Se", "Zn", "S", "Zn", "Se", "Zn", "S", "Mg", "Se", "Zn", "Se", "Zn", "S", "Zn", "Se", "Zn", "S", "Zn", "S", "Mg", "Se", "Zn", "Se"], "positions_A": [[-0.003, 0.016, 1.112], [0.003, 1.522, 3.025], [1.999, 2.943, 3.029], [2.007, 4.296, 1.024], [0.002, 0.095, 5.013], [0.001, 1.507, 7.01], [1.999, 2.92, 7.017], [1.998, 4.334, 5.031], [-0.001, 0.094, 9.005], [0.0, 1.515, 10.992], [1.998, 2.925, 10.993], [1.998, 4.34, 9.004], [-0.001, 0.118, 12.993], [-0.002, 1.436, 15.033], [1.996, 2.834, 14.893], [1.991, 4.341, 12.985], [-0.001, 5.65, 1.064], [-0.007, 7.16, 2.988], [1.999, 8.576, 2.976], [2.0, 9.951, 0.949], [0.001, 5.748, 4.996], [-0.001, 7.162, 6.996], [1.998, 8.574, 7.006], [1.996, 9.977, 4.993], [-0.001, 5.75, 8.994], [-0.002, 7.162, 10.992], [1.998, 8.573, 11.021], [1.998, 9.984, 9.012], [-0.002, 5.757, 12.99], [-0.012, 7.119, 15.007], [1.981, 8.506, 14.971], [1.995, 9.999, 13.025], [4.007, 0.026, 1.032], [3.993, 1.516, 2.975], [5.992, 2.931, 2.999], [5.977, 4.268, 0.96], [3.994, 0.092, 4.975], [3.995, 1.505, 6.981], [5.993, 2.919, 7.007], [5.994, 4.333, 5.007], [3.996, 0.096, 8.983], [3.993, 1.51, 10.977], [5.991, 2.923, 11.008], [5.993, 4.335, 9.007], [3.992, 0.124, 12.987], [3.99, 1.46, 15.015], [5.987, 2.833, 14.94], [5.996, 4.338, 13.015], [3.991, 5.67, 1.117], [4.002, 7.17, 3.029], [5.993, 8.581, 3.022], [5.999, 9.938, 1.003], [3.995, 5.746, 5.019], [3.997, 7.163, 7.012], [5.994, 8.574, 7.016], [5.995, 9.987, 5.02], [3.996, 5.749, 9.007], [3.995, 7.156, 11.007], [5.991, 8.573, 11.016], [5.993, 9.985, 9.015], [3.994, 5.755, 13.012], [3.999, 7.148, 15.017], [6.002, 8.515, 14.935], [5.991, 10.008, 13.005], [7.976, 11.155, 16.88], [7.952, 1.241, 18.902], [1.984, 2.737, 18.911], [2.01, 4.279, 16.904], [0.055, 11.097, 20.968], [7.952, 1.265, 23.028], [2.064, 2.703, 22.952], [1.975, 4.225, 20.935], [7.973, 5.677, 16.937], [7.992, 7.028, 18.996], [2.034, 8.434, 18.978], [1.924, 9.766, 17.007], [7.965, 5.597, 20.981], [0.007, 7.016, 22.973], [1.992, 8.466, 22.976], [2.082, 9.74, 20.975], [3.994, 11.11, 16.983], [4.031, 1.265, 19.058], [6.008, 2.7, 18.977], [5.974, 4.216, 17.025], [3.964, 11.169, 21.054], [4.038, 1.263, 22.945], [5.933, 2.668, 22.972], [6.021, 4.113, 20.976], [4.005, 5.741, 16.964], [3.983, 7.1, 18.887], [5.947, 8.385, 18.883], [6.054, 9.759, 16.959], [4.024, 5.699, 20.882], [3.997, 7.068, 23.023], [6.012, 8.422, 23.022], [5.926, 9.719, 20.95], [7.972, 11.063, 24.961], [7.95, 1.239, 26.903], [1.987, 2.737, 26.933], [2.023, 4.264, 24.94], [0.053, 11.07, 28.957], [7.94, 1.33, 30.979], [2.088, 2.723, 30.971], [1.978, 4.229, 28.948], [7.969, 5.591, 24.964], [7.991, 7.025, 26.957], [2.043, 8.44, 26.903], [1.946, 9.766, 24.943], [7.963, 5.593, 28.959], [0.014, 7.04, 30.949], [2.01, 8.527, 30.943], [2.087, 9.729, 28.9], [4.011, 11.113, 24.911], [4.031, 1.252, 27.017], [6.0, 2.703, 26.942], [5.962, 4.156, 24.954], [3.972, 11.146, 29.028], [4.06, 1.26, 30.938], [5.914, 2.763, 31.005], [6.018, 4.114, 28.934], [4.013, 5.668, 25.014], [3.989, 7.098, 26.86], [5.945, 8.39, 26.852], [6.041, 9.742, 24.944], [4.027, 5.697, 28.855], [3.993, 7.058, 31.016], [6.001, 8.471, 31.044], [5.926, 9.695, 28.924]]}, "run_times": ["r²SCAN+rVV10 relaxation of a strained layer in VASP, 2 runs (4 to 32 atoms): 31 to 3,113 s each on 16 vCPUs (AMD EPYC).", "r²SCAN and HSE06 levels of a strained layer in VASP, 2 runs (4 to 32 atoms): 118 to 1,334 s each on 16 vCPUs (AMD EPYC).", "r²SCAN levels of a strained layer, without and with spin–orbit coupling, in VASP, 2 runs (4 to 32 atoms): 30 to 556 s each on 16 vCPUs (AMD EPYC).", "r²SCAN relaxation of the superlattice in VASP (128 atoms): 4,858 s on 60 vCPUs (Intel Xeon)."]}